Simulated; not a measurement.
{"formula": "Ca3Fe2N4", "space_group": "Imm2", "property": "spontaneous polarisation and its reversal", "method": {"name": "r²SCAN, by the Berry phase along a path from a relaxed non-polar structure, at 0 K", "program": "The DFT code, with our own scripts for that structure, the path, the branch and the barrier", "known_error": "In our tests on 22 ferroelectric phases, the polarisation at 0 K was typically 28% from the one measured at finite temperature and usually too high, by half or more in all five with barriers under 5 meV per atom. At worst it was 6.6 times the measured one in SrBi₂Ta₂O₉ and 3.5 times in Sn₂P₂S₆, or 1.9 and 2.3 times other published values, which we took up only after seeing those misses. No measurement tests the barrier or the field."}, "notes": ["The polarisation is the change from the reference, a non-polar structure halfway to the reversed crystal, on the one branch that the Berry phase follows over 6 points of a path from there to the crystal, which are interpolated and not relaxed. It is the charge that this route carries, and one that moves other atoms, or turns whole molecules, can give another size or the opposite sign.", "The reference was relaxed with its symmetry held, and is given with its own axes, origin and order of sites.", "The shifts of the crystal's sites run from the reference to the crystal, and are measured from the mean of the N atoms.", "The ideal field comes from the path's steepest slope of the energy against the polarisation, with the whole crystal turning over at once. Real crystals switch at far lower fields, by moving the walls between domains, if they don't break down first.", "The search went on to far references, which take a large shear, or a shift of over 1.2 Å for some atom or 0.56 Å as a root mean square.", "Of four far references that were found, DFT was given only the two that a learned potential, PET-OMat, chose after relaxing each itself. No value here is the potential's.", "References were sought only in the cell of the crystal's magnetic order. An antipolar order that needs a larger cell wasn't tried, and could lie far lower, even below the crystal.", "The remaining notes are on the crystal's structure and ground state.", "r²SCAN can choose the wrong magnetic order, or give one to a crystal that really has none."], "caution": "Some of these results are doubtful; see the notes after them.", "values": {"spontaneous_polarisation_μC_per_cm2": 10.3, "switching_barrier_upper_bound_meV_per_atom": 8.9, "polar_well_depth_upper_bound_meV_per_atom": 5.0, "ideal_switching_field_upper_bound_MV_per_cm": 33.3, "its_components_along_the_axes_μC_per_cm2": {"c": 10.3}, "quanta_between_branches_μC_per_cm2": {"c": 64.7}, "shifts_along_the_polarisation_Å": {"Ca1": 0.98, "Ca2": -0.3, "Fe": -0.17, "N1": -0.3, "N2": -0.12, "N3": 0.21}, "reference_band_gap_eV": 0.61, "reference_energy_above_the_crystal_meV_per_atom": 5.0, "reference_structure": {"space_group": "C2/m", "cell": {"a": 7.273, "b": 10.612, "c": 4.837, "beta": 131.13}, "sites": [["Ca", "2a", 0, 0, 0], ["Ca", "4h", 0, 0.2121, 0.5], ["Fe", "4g", 0, 0.3904, 0], ["N", "4g", 0, 0.2277, 0], ["N", "4i", 0.255, 0, 0.8086]]}}, "structure": {"cell": {"a": 4.822, "b": 10.27, "c": 5.906}, "sites": [["Ca", "2a", 0, 0, 0], ["Ca", "4d", 0, 0.3124, 0.2837], ["Fe", "4d", 0, 0.3846, 0.806], ["N", "2b", 0, 0.5, 0.0287], ["N", "2b", 0, 0.5, 0.5681], ["N", "4d", 0, 0.2211, 0.87]], "relaxed_in": "r²SCAN", "starting_structure": "a calculated one from the Materials Project"}, "ground_state": {"method": "r²SCAN", "program": "dft", "energy_above_hull_meV_per_atom": 88, "magnetic_order": "antiferromagnetic"}, "notes_on_the_results": {"notes": ["The path has a hump, 50% of the way from the crystal to the reference. It may be far smaller or absent on a better path, and another route could be easier. Without the hump, the barrier would be the reference's own height.", "The path has a gap at every point that was calculated.", "A far one, in space group P-1, lies 62.6 meV per atom above the crystal. It gives no polarisation, since its moments aren't the crystal's.", "A far one, in space group P-1, lies 207 meV per atom above the crystal. It gives no polarisation, since the moments change on the way to it.", "The remaining notes are on the crystal's structure and ground state.", "Without a U, the gap in r²SCAN of a compound with moments on an open d shell can be several times too narrow."]}, "run_times": {"this_property": ["r²SCAN relaxation, 6 runs (18 atoms, spin-polarised): from 14 s (64 k-points, 2 steps) to 68 s (64 k-points, 18 steps) on 16 vCPUs (AMD EPYC), summing to 3.2 min.", "r²SCAN single point, 3 runs (18 atoms, spin-polarised): from 14 s (128 k-points) to 26 s (160 k-points) on 16 vCPUs (AMD EPYC), summing to 62 s.", "r²SCAN single point with band energies, 8 runs (18 atoms, spin-polarised): from 17 s (128 k-points, bands at 15 k-points) to 53 s (144 k-points, bands at 266 k-points) on 16 vCPUs (AMD EPYC), summing to 4.4 min.", "r²SCAN single point with Berry-phase polarisation, 16 runs (18 atoms, 4×4×4 k-mesh, spin-polarised): 12 to 28 s each on 16 vCPUs (AMD EPYC), summing to 4.9 min.", "The learned potential PET-OMat, screening of polarisation-switching paths (18 atoms, 4 paths): 38 s on 4 vCPUs (AMD EPYC).", "Together these used 3.7 vCPU-hours."]}}